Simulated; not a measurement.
{"formula": "HfCo4Pd", "space_group": "F-43m", "property": "Bader charges", "method": {"name": "r²SCAN, with Bader's analysis of the density", "program": "our DFT code", "known_error": "In our tests on over 100 crystals, our DFT code's and VASP's mean charges of an element differed by 0.01 e in the median, and by about 0.3 e at most, in perchlorates, where our DFT code's match a calculation with all the electrons."}, "notes": ["A Bader charge is not an oxidation state: in a salt it's usually smaller, and in an alloy it also counts how the atoms share the space.", "Our own script averages the atoms' charges, and gives any maximum of the density on a bond between two like atoms of a non-metal or metalloid to those atoms.", "Electrons between the atoms, as in an electride, count as an atom's unless the density has a maximum there.", "The values leave out spin–orbit coupling.", "The remaining notes are on the crystal's structure and ground state.", "r²SCAN puts the magnetic metals Cr, Fe and Co too low in energy beside many of their compounds, so one that has been made can seem unstable, most of all where that element is among its competing phases.", "r²SCAN can give a metal moments that are too large, or that the real one lacks, and can choose the wrong order."], "structure": {"cell": {"a": 6.775}, "sites": [["Hf", "4a", 0, 0, 0], ["Co", "16e", 0.6252, 0.6252, 0.6252], ["Pd", "4c", 0.25, 0.25, 0.25]], "relaxed_in": "r²SCAN", "starting_structure": "a calculated one from the Alexandria database"}, "values": {"mean_charges_e": {"Hf": 1.67, "Co": -0.25, "Pd": -0.68}, "mean_basin_volumes_Å3": {"Hf": 12.7, "Co": 12.0, "Pd": 17.1}}, "ground_state": {"method": "r²SCAN", "program": "our DFT code", "energy_above_hull_meV_per_atom": 70, "magnetic_order": "ferromagnetic"}, "run_times": {"this_property": ["Our DFT code, r²SCAN single point with Bader charges (6 atoms, 11×11×11 k-mesh, spin-polarised): 58 s on 4 vCPUs (AMD EPYC)."]}}